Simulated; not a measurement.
{"formula": "SrYAuSi3", "space_group": "Fmmm", "property": "relaxed structure and formation energy", "method": {"name": "r²SCAN", "program": "our DFT code", "known_error": "On alloys and other crystals with few anions or none in our tests, it missed measured formation enthalpies by 0.05 eV per atom and volumes by 1.5% on average. Its competing phases and elements may have used any of our builds. Put on one zero, their energies agreed within 0.13 meV per atom in nine of ten, but about one magnetic run in fifty ended in another state."}, "notes": ["A learned potential took the relaxation's first steps, and DFT finished it. No distortion of lower symmetry was looked for, except any that an order of spins or orbitals brings, so the crystal may be unstable against one.", "The values with spin–orbit coupling rest on a further run, with no atom moved. All the others leave it out. In our tests on six compounds, our DFT code and VASP differed by 0.01 eV per atom on average in the coupling's effect on the formation energy.", "The hull is built from a list of measured and predicted phases of these elements, in the same method. Most of those were relaxed by a learned potential and then loosely by DFT, which in a few left the potential's cell as it was.", "In our tests the cohesive energies of 22 transition metals missed by 0.4 eV per atom on average, and a compound carries its elements' errors in proportion.", "The states at the Fermi level are averaged over about 0.1 eV.", "A label such as Si1 counts that element's sites, in the structure's order.", "Our list of phases has no other structure of this formula, so none was compared."], "values": {"formation_energy_eV_per_atom": -0.735, "energy_above_hull_meV_per_atom": 34, "cohesive_energy_eV_per_atom": 4.63, "band_gap_eV": 0.0, "states_at_fermi_level_per_eV_per_atom": 0.41, "unenhanced_sommerfeld_coefficient_mJ_per_K2_per_mol_of_atoms": 0.96, "density_g_per_cm3": 5.9, "volume_Å3_per_atom": 21.46, "magnetic_order": "none", "formation_energy_with_spin_orbit_eV_per_atom": -0.749, "band_gap_with_spin_orbit_eV": 0.0, "states_at_fermi_level_with_spin_orbit_per_eV_per_atom": 0.41, "dimensions_of_bonding": 3, "is_polar": false, "nearest_neighbours_Å": {"Si–Si": 2.3, "Au–Si": 2.42, "Y–Si": 3.12, "Sr–Au": 3.24}, "neighbours": {"Sr": "4 Au at 3.24 Å and 8 Si (4 at 3.26 and 4 at 3.27 Å)", "Y": "10 Si (2 at 3.12, 4 at 3.14 and 4 at 3.28 Å) and 2 Au at 3.26 Å", "Au": "3 Si (2 at 2.42 and 1 at 2.51 Å), 4 Sr at 3.24 Å and 2 Y at 3.26 Å", "Si1": "2 Si at 2.35 Å, 1 Au at 2.51 Å, 2 Y at 3.12 Å and 4 Sr at 3.26 Å", "Si2": "2 Si at 2.30 and 2.35 Å, 1 Au at 2.42 Å, 4 Y (2 at 3.14 and 2 at 3.28 Å) and 2 Sr at 3.27 Å"}, "lowest_mixture_of_other_formulas": [{"formula": "Sr2AuSi3", "space_group": "Fmmm", "share_of_atoms": 0.5, "formation_energy_eV_per_atom": -0.692, "structure_is_from": "OQMD"}, {"formula": "Y2AuSi3", "space_group": "Fmmm", "share_of_atoms": 0.5, "formation_energy_eV_per_atom": -0.846, "structure_is_from": "OQMD"}], "energy_above_that_mixture_meV_per_atom": 34}, "structure": {"cell": {"a": 8.25, "b": 8.677, "c": 14.389}, "sites": [["Sr", "8f", 0.25, 0.25, 0.25], ["Y", "8h", 0, 0.2409, 0], ["Au", "8i", 0, 0, 0.3355], ["Si", "8i", 0, 0, 0.1609], ["Si", "16n", 0.2468, 0, 0.08]], "relaxed_in": "r²SCAN", "before_relaxation": {"source": "a calculated one from the Open Quantum Materials Database", "space_group": "Fmmm", "cell": {"a": 8.304, "b": 8.621, "c": 14.484}, "sites": [["Sr", "8f", 0.25, 0.25, 0.25], ["Y", "8h", 0, 0.2407, 0], ["Au", "8i", 0, 0, 0.3354], ["Si", "8i", 0, 0, 0.1607], ["Si", "16n", 0.2462, 0, 0.0798]]}}, "notes_on_the_results": {"notes": ["The formation energy is relative to fcc Sr (ferromagnetic in r²SCAN, unlike the real metal; the moments lower that metal by about 8 meV per Sr atom), hcp Y (ferromagnetic in r²SCAN, unlike the real metal; the moments lower that metal by about 40 meV per Y atom), fcc Au and diamond Si.", "No lower state came from starting with parallel or opposed spins."]}, "run_times": {"relaxation_and_ground_state": ["The learned potential PET-MAD, first guess at the structure, which DFT may not use (12 atoms): 12 s on 4 vCPUs (AMD EPYC).", "Our DFT code, r²SCAN single point, 7 runs (12 atoms): from 11 s (147 k-points, light settings) to 29 s (147 k-points, spin-polarised, light settings) on 4 vCPUs (AMD EPYC), summing to 2.1 min.", "Our DFT code, r²SCAN single point, 5 runs: from 10 s (12 atoms, 360 k-points) to 17 s (24 atoms, 72 k-points, spin-polarised, light settings) on 16 vCPUs (AMD EPYC), summing to 69 s.", "Our DFT code, r²SCAN relaxation (12 atoms, 147 k-points, 5 steps): 10 s on 16 vCPUs (AMD EPYC).", "Our DFT code, r²SCAN single point with band energies (12 atoms, 192 k-points, bands at 160 k-points): 18 s on 16 vCPUs (AMD EPYC).", "Our DFT code, r²SCAN single point with density of states (12 atoms, 75 k-points, 600-point k-mesh for the density of states): 11 s on 16 vCPUs (AMD EPYC).", "Our DFT code, r²SCAN+SOC single point with density of states (12 atoms, 75 k-points, 600-point k-mesh for the density of states): 28 s on 16 vCPUs (AMD EPYC).", "Together these used 45 vCPU-minutes."]}}